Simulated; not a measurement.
{"title": "Rh dissolved in CsCl-type RuSi", "series": ["Guests in CsCl-type RuSi, between the sites", "Guests in CsCl-type RuSi, on the Ru site", "Guests in CsCl-type RuSi, on the Si site", "Rh in silicides, between the sites", "Rh in silicides, on a metal's site", "Rh in silicides, on a non-metal's site"], "method": "Plane-wave PAW DFT in our DFT code, in a neutral periodic cell of the ideal crystal, of fixed size, at 0 K, with no zero-point energy or spin–orbit coupling. The learned potential PET-OMat-S 1.0 proposed starting structures, and gives none of the values. r²SCAN relaxed them with quicker settings: a 2×2×2 k-mesh, a smearing of 0.2 eV, coarser grids, larger cores for a host's late metals, and plane waves that fade out around 390 eV. r²SCAN's energies are single points at those structures, on a 6×6×6 mesh (interpolated from a coarser one) with that cutoff at 450 eV and a search for lower electronic and magnetic states, and are extrapolated from a smearing of 0.1 eV to none. PBEsol, RPBE and optB86b-vdW gave single points on the coarse mesh, with spin only where r²SCAN has moments and with those structures stretched to each one's own lattice, and take r²SCAN's correction for the mesh.", "definitions": "A solution energy is that of putting one guest atom in the crystal, and is positive where that costs energy. The guest comes from face-centred cubic Rh. A removed host atom goes to a reservoir at either of two limits. Each is where the host meets that pure element (hexagonal close-packed Ru; diamond-cubic Si) or, if that comes first, where the other element's vacancies cost nothing. Each method has its own limits, which are named as in r²SCAN. These are outer bounds, which ignore antisites, the host's other compounds and any that the guest would form. A relaxation volume is by how much the defect would swell a free crystal, from the cell's pressure. The strain energy is roughly what that swelling would take off the solution energy, and hasn't been taken off. A route's highest saddle includes the making of any vacancy, and so is its activation energy in equilibrium, along its easiest direction. Routes and sites that aren't listed aren't compared, and may be lower.", "known_errors": "These solution energies haven't been checked against measurements. Interstitials' barriers in compounds haven't been checked against measurements. In compounds, activation energies were on average 51% off the measured ones, and 9 of 10 were too high. That misses our mark for the values. In tests, a final mesh 1.6 times as dense moved 9 solution energies by 0.03 eV on average (0.9% of their size, and 0.06 eV at most). Cells of twice the size moved 15 solution energies by 0.05 eV on average (1.4% of their size, and 0.19 eV at most). VASP in our DFT code's place moved 9 solution energies by 0.01 eV on average (0.3% of their size, and 0.03 eV at most).", "doubts": ["Some of these results are doubtful; see the notes after them."], "host": {"name": "CsCl-type RuSi", "structure": "CsCl type", "space_group": "Pm-3m (221)", "r²SCAN lattice constants, Å": [2.914, 2.914, 2.914], "r²SCAN bulk modulus, GPa": 279, "supercell": "108 sites, at least 12.36 Å from their images", "formation energy, eV per atom": {"r²SCAN": -0.65, "PBEsol": -0.71, "RPBE": -0.6, "optB86b-vdW": -0.59}, "r²SCAN mean Bader charges, e": {"Ru": -0.78, "Si": 0.78}, "r²SCAN chemical potentials, in eV from the pure elements'": {"Si-rich": {"Ru": -1.3, "Si": 0.0}}}, "sites": {"on the Ru site": {"solution energy, eV": {"against pure Ru": {"r²SCAN": 0.3, "PBEsol": 0.19, "RPBE": 0.2, "optB86b-vdW": 0.2}, "Ru-rich (where Si vacancies cost nothing)": {"PBEsol": -0.32, "RPBE": -0.53, "optB86b-vdW": -0.38}, "Si-rich": {"r²SCAN": -1.0, "PBEsol": -1.24, "RPBE": -1.0, "optB86b-vdW": -0.98}}, "in r²SCAN": {"guest's nearest atoms' distances, Å": {"Si": [2.55, 2.55, 2.55, 2.55, 2.55, 2.55, 2.55, 2.55], "Ru": [2.89, 2.89, 2.89, 2.89, 2.89, 2.89]}, "guest's Bader charge, e": -0.79, "guest's Bader volume, Å³": 15.1, "guest's moment, μB": 0.0, "relaxation volume, Å³": 1.2, "those distances in the perfect crystal, Å": {"Si": [2.52, 2.52, 2.52, 2.52, 2.52, 2.52, 2.52, 2.52], "Ru": [2.91, 2.91, 2.91, 2.91, 2.91, 2.91]}, "guest's distance from the site, Å": 0.0, "largest move of a host atom, Å": 0.03, "strain energy of the fixed cell, eV": 0.0, "atoms around the guest (x y z from it, Å)": "Si 1.47 -1.47 1.47; Si -1.47 -1.47 1.47; Si -1.47 -1.47 -1.47; Si -1.47 1.47 1.47; Si 1.47 -1.47 -1.47; Si 1.47 1.47 1.47; Si 1.47 1.47 -1.47; Si -1.47 1.47 -1.47; Ru 0.00 2.89 0.00; Ru -2.89 0.00 0.00; Ru 0.00 -2.89 0.00; Ru 2.89 0.00 0.00; Ru 0.00 0.00 -2.89; Ru 0.00 0.00 2.89"}}, "on the Si site": {"solution energy, eV": {"against pure Si": {"r²SCAN": 1.97, "PBEsol": 2.23, "RPBE": 1.96, "optB86b-vdW": 1.97}, "Ru-rich (where Si vacancies cost nothing)": {"PBEsol": 1.31, "RPBE": 1.49, "optB86b-vdW": 1.37}, "Si-rich": {"r²SCAN": 1.97, "PBEsol": 2.23, "RPBE": 1.96, "optB86b-vdW": 1.97}}, "in r²SCAN": {"guest's nearest atoms' distances, Å": {"Ru": [2.59, 2.59, 2.59, 2.59, 2.59, 2.59, 2.59, 2.59], "Si": [2.88, 2.88, 2.88, 2.88, 2.88, 2.88]}, "guest's Bader charge, e": -0.21, "guest's Bader volume, Å³": 13.2, "guest's moment, μB": 0.0, "relaxation volume, Å³": 2.9, "those distances in the perfect crystal, Å": {"Ru": [2.52, 2.52, 2.52, 2.52, 2.52, 2.52, 2.52, 2.52], "Si": [2.91, 2.91, 2.91, 2.91, 2.91, 2.91]}, "guest's distance from the site, Å": 0.0, "largest move of a host atom, Å": 0.07, "strain energy of the fixed cell, eV": 0.01, "atoms around the guest (x y z from it, Å)": "Ru -1.49 -1.49 -1.50; Ru -1.49 -1.49 1.50; Ru 1.49 1.49 -1.50; Ru 1.49 -1.49 -1.50; Ru -1.49 1.49 1.50; Ru -1.49 1.49 -1.50; Ru 1.49 -1.49 1.50; Ru 1.49 1.49 1.50; Si 0.00 0.00 -2.88; Si 0.00 0.00 2.88; Si 2.88 0.00 0.00; Si 0.00 -2.88 0.00; Si -2.88 0.00 0.00; Si 0.00 2.88 0.00"}}, "added, as an interstitial": {"solution energy, eV": {"r²SCAN": 7.0, "PBEsol": 6.93, "RPBE": 6.34, "optB86b-vdW": 6.51}, "agreement": "r²SCAN, PBEsol, RPBE and optB86b-vdW put it from 6.34 to 7.00 eV, a spread of 9% of r²SCAN's value.", "in r²SCAN": {"form": "The guest lies off the sites, 1.18 Å from the nearest. Empty or shared site: Ru (1.2 Å from the guest). An atom of Ru (2.2 Å from the guest) lies off the sites, 2.18 Å from an atom of Si.", "guest's nearest atoms' distances, Å": {"Si": [2.14, 2.14, 2.74, 2.74, 2.74, 2.74], "Ru": [2.22, 2.49, 2.49]}, "guest's Bader charge, e": -1.29, "guest's Bader volume, Å³": 15.2, "guest's moment, μB": 0.0, "relaxation volume, Å³": 27.7, "atoms around the guest (x y z from it, Å)": "Si 0.77 -0.77 -1.85; Si 0.77 -0.77 1.85; Ru -1.57 1.57 0.00; Ru -0.94 -2.31 0.00; Ru 2.31 0.94 0.00; Si -2.29 -0.61 -1.38; Si -2.29 -0.61 1.39; Si 0.61 2.29 -1.38; Si 0.61 2.29 1.39; Ru 2.06 -2.06 0.00; Ru -0.83 0.83 -2.91; Ru -0.83 0.83 2.91", "strain energy of the fixed cell, eV": 0.5}}}, "compared": {"Ru-rich (where Si vacancies cost nothing)": {"lowest of these sites": {"r²SCAN": "Ru site", "PBEsol": "Ru site", "RPBE": "Ru site", "optB86b-vdW": "Ru site"}, "each route's highest saddle over the guest on its lowest site, eV": {"as an interstitial": {"r²SCAN": 8.3, "PBEsol": 7.83, "RPBE": 7.39, "optB86b-vdW": 7.4}, "by Ru vacancies": {"r²SCAN": 4.99, "PBEsol": 5.4, "RPBE": 4.62, "optB86b-vdW": 4.96}, "by Si vacancies": {"r²SCAN": 4.72, "PBEsol": 3.75, "RPBE": 3.92, "optB86b-vdW": 3.67}}, "lowest of these routes": {"r²SCAN": "by Si vacancies", "PBEsol": "by Si vacancies", "RPBE": "by Si vacancies", "optB86b-vdW": "by Si vacancies"}}, "Si-rich": {"lowest of these sites": {"r²SCAN": "Ru site", "PBEsol": "Ru site", "RPBE": "Ru site", "optB86b-vdW": "Ru site"}, "each route's highest saddle over the guest on its lowest site, eV": {"as an interstitial": {"r²SCAN": 8.57, "PBEsol": 8.75, "RPBE": 7.86, "optB86b-vdW": 8.0}, "by Ru vacancies": {"r²SCAN": 4.72, "PBEsol": 4.48, "RPBE": 4.15, "optB86b-vdW": 4.36}, "by Si vacancies": {"r²SCAN": 5.53, "PBEsol": 6.51, "RPBE": 5.33, "optB86b-vdW": 5.47}}, "lowest of these routes": {"r²SCAN": "by Ru vacancies", "PBEsol": "by Ru vacancies", "RPBE": "by Ru vacancies", "optB86b-vdW": "by Ru vacancies"}}}, "notes_on_the_results": {"doubts": ["The route by Ru vacancies has doubts, which its own record lists.", "The route by Si vacancies has doubts, which its own record lists."]}, "run_times": ["r²SCAN relaxation of the perfect supercell, in our DFT code (108 atoms): 90 s on 16 vCPUs (Intel Xeon).", "r²SCAN single points at the full cutoff, on the fine mesh with a search for lower electronic states, and on the coarse mesh, in our DFT code, 7 runs (108 to 109 atoms): 42 to 51 s each on one H100.", "single points in PBEsol, RPBE, optB86b-vdW, in our DFT code, 4 runs (108 to 109 atoms): 10 to 23 s each on one H100.", "relaxations of a reference crystal or molecule in each functional, in our DFT code, 8 runs (1 to 8 atoms): 6 to 13 s each on 8 vCPUs (AMD EPYC).", "a search for single sites' forms with the learned potential PET-OMat-S 1.0, which only proposes structures, 2 runs (108 atoms): 48 to 54 s each on 4 vCPUs (AMD EPYC).", "r²SCAN relaxations of one site, in our DFT code, 2 runs (108 atoms): 122 to 140 s each on 8 vCPUs (AMD EPYC 9755).", "a search for forms and paths with the learned potential PET-OMat-S 1.0, which only proposes structures (109 atoms): 488 s on 8 vCPUs (Intel Xeon).", "a stretch of the search for the lowest path, which is many r²SCAN relaxations and elastic bands, in our DFT code (109 atoms): 196 s on one H100."]}